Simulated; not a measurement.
{"formula": "Mo15S19", "space_group": "P6_3/m", "property": "surface energy and work function", "of": {"face": "(1 0 -1 1)", "terminations": ["half a plane of S, with S at 0.57 Å, Mo at 0.73 Å, 2 S (out of 3 S) at 1.03 Å, S at 1.31 Å, 2 S (out of 3 S) at 1.56 Å, 2 Mo at 1.75 Å, 2 S at 1.93 Å, 2 Mo at 2.10 Å, S at 2.34 Å, MoS2 (out of MoS3) at 2.54 Å and 3 Mo at 2.84 Å beneath it as cut", "S (out of MoS3), with S (out of 3 S) at 0.89 Å, Mo at 1.04 Å, S (out of 3 S) at 1.49 Å, Mo at 1.85 Å, Mo at 2.09 Å, half a plane of S at 2.52 Å and 2 S at 2.83 Å beneath it as cut"]}, "method": {"name": "r²SCAN on a slab", "program": "dft", "known_error": "In our r²SCAN tests on four faces of Fe and Ni, work functions were 0.25 to 1.0 eV too low, and Fe's mean surface energy matched measurement; other magnets' are untested."}, "notes": ["The slab was started in the crystal's magnetic order, and no other was tried at the face.", "The surface stress is rough: in our test on one face of a metal, it went from 0.8 to 1.9 N/m with the mesh and the thickness.", "The cut isn't flat, but goes round some atoms.", "The cut breaks 5.2 Mo–S (2.44 to 2.45 Å) and 2.6 Mo–Mo (3.15 Å) bonds per nm², for the two new faces together.", "The slab's two sides differ, so its energy and stress are their means, and any pair of numbers is in the order of the terminations.", "The slab is bare and stoichiometric. A learned potential (PET-OMat) chose its cut and starting positions, from which r²SCAN relaxed it, with its middle held. A reconstruction may have been missed, and no other thickness was tried."], "caution": "The crystal's structure or ground state is in some doubt; see the notes after the results.", "structure": {"cell": {"a": 9.248, "c": 19.111}, "sites": [["Mo", "6h", 0.161, 0.5053, 0.25], ["Mo", "12i", 0.0157, 0.1738, 0.0632], ["Mo", "12i", 0.1733, 0.6814, 0.1302], ["S", "4e", 0, 0, 0.1598], ["S", "4f", "1/3", "2/3", 0.0337], ["S", "6h", 0.0392, 0.6896, 0.25], ["S", "12i", 0.0158, 0.3793, 0.1434], ["S", "12i", 0.0264, 0.3147, 0.5468]], "relaxed_in": "r²SCAN", "starting_structure": "a measured one from the Crystallography Open Database", "slab": {"atoms": 136, "thickness_A": 14.8, "surface_cell": {"a": 9.25, "b": 21.23, "gamma": 77.4}}}, "values": {"mean_surface_energy_J_per_m2": 0.45, "work_function_eV": [5.5, 5.46], "mean_tensile_surface_stress_averaged_over_directions_N_per_m": 0.0, "outer_atoms_move_out_from_slab_middle_A": [{"S": 0.06}, {"S": 0.06}]}, "ground_state": {"method": "r²SCAN", "program": "dft", "energy_above_hull_meV_per_atom": 73, "magnetic_order": "ferromagnetic", "kind_of_order_is_decided_in_this_method": false}, "notes_on_the_results": {"notes": ["The remaining notes are on the crystal's structure and ground state.", "The magnetic order is undecided, since the lowest states are too close to rank with confidence. DFT often gives a metal weak moments that the real one lacks, so this one's may not be real."]}, "run_times": {"this_property": ["The learned potential PET-OMat, first guess at the structure, which DFT may not use (68 atoms): 11 s on 4 vCPUs (AMD EPYC).", "The learned potential PET-OMat, screening and relaxations of candidate slabs, 5 runs: from 11 s (at most 96 atoms) to 6.6 min (at most 146 atoms, 3 faces) on 16 vCPUs (AMD EPYC), summing to 14 min.", "r²SCAN relaxation in a fixed cell, 2 runs (136 atoms, 8 k-points, spin-polarised, cell with vacuum): 16 min (15 steps) and 25 min (13 steps) on 32 vCPUs (AMD EPYC).", "r²SCAN relaxation in a fixed cell (136 atoms, 8 k-points, spin-polarised, cell with vacuum, 15 steps): 57 s on one H100 GPU.", "r²SCAN relaxation in a fixed cell (68 atoms, 16 k-points, spin-polarised, cell with vacuum, 6 steps): 3.7 min on 16 vCPUs (AMD EPYC).", "r²SCAN single point, 9 runs: from 2.1 min (68 atoms, 162 k-points) to 8.1 min (68 atoms, 162 k-points, spin-polarised) on 16 vCPUs (AMD EPYC), summing to 39 min.", "r²SCAN single point (136 atoms, 18 k-points, spin-polarised, cell with vacuum): 18 min on 32 vCPUs (Intel Xeon).", "Together these used 47 vCPU-hours and 57 s of an H100.", "These runs were for 3 cuts of its faces together."]}}